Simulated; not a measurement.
{"formula": "Sc5Ni4Ir", "space_group": "P4/mmm", "property": "Bader charges", "method": {"name": "r²SCAN, with Bader's analysis of the density", "program": "our DFT code", "known_error": "In our tests on over 100 crystals, our DFT code's and VASP's mean charges of an element differed by 0.01 e in the median, and by about 0.3 e at most, in perchlorates, where our DFT code's match a calculation with all the electrons."}, "notes": ["Sites are numbered by element in the order of the structure's list, and are given only where an element's atoms differ by 0.05 e or more.", "A Bader charge is not an oxidation state: in a salt it's usually smaller, and in an alloy it also counts how the atoms share the space.", "Our own script averages the atoms' charges, and gives any maximum of the density on a bond between two like atoms of a non-metal or metalloid to those atoms.", "Electrons between the atoms, as in an electride, count as an atom's unless the density has a maximum there.", "The values leave out spin–orbit coupling."], "structure": {"cell": {"a": 3.152, "c": 15.897}, "sites": [["Sc", "1a", 0, 0, 0], ["Sc", "2g", 0, 0, 0.198], ["Sc", "2g", 0, 0, 0.3964], ["Ni", "2h", 0.5, 0.5, 0.099], ["Ni", "2h", 0.5, 0.5, 0.2967], ["Ir", "1d", 0.5, 0.5, 0.5]], "relaxed_in": "r²SCAN", "starting_structure": "a calculated one from the Alexandria database"}, "values": {"mean_charges_e": {"Sc": 1.52, "Ni": -1.45, "Ir": -1.79}, "charges_of_unlike_sites_e": {"Sc1": 1.48, "Sc2": 1.49, "Sc3": 1.56, "Ni1": -1.47, "Ni2": -1.42}, "mean_basin_volumes_Å3": {"Sc": 10.5, "Ni": 20.2, "Ir": 24.3}}, "ground_state": {"method": "r²SCAN", "program": "our DFT code", "energy_above_hull_meV_per_atom": 11, "magnetic_order": "none"}, "run_times": {"this_property": ["Our DFT code, r²SCAN single point with Bader charges (10 atoms, 576 k-points): 30 s on 4 vCPUs (AMD EPYC)."]}}